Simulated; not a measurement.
{"formula": "LaAcTh2As4", "space_group": "P2/m", "property": "orbital make-up of the electronic states", "method": {"name": "r²SCAN+rVV10, with Löwdin's projections of the states", "program": "our DFT code", "known_error": "In our tests on 61 crystals, our DFT code and VASP agreed within 0.05 eV on a centre and 1 point on a share nine times in ten, but another choice of orbitals often changes a share by 10 to 60% of itself, and typically moves a centre by 0.1 eV, or by 0.3 for an early metal's d and 0.7 for a metal's p."}, "notes": ["Our DFT code projects the states on free atoms' orbitals, made orthogonal by Löwdin's method, and our own script averages over energy, so counts and shares are approximate.", "A shell's centre is the mean energy of the middle 80% of its filled states, over all its element's atoms, and its marks are the means around their 10% and 90% points. Its count includes its share of the bonds, so a formally empty shell has one too.", "Energies are from the Fermi level, and states are counted down to −12 eV, or −17 for La 5d, Ac 6d, Th 6d, As 4s and As 4p. A shell may have gaps between its marks, so its centre is a mean and needn't be a level. Weight in a distant band can pull a mark far out, and the centre too.", "Densities of states are of both spins, and are converged to about 5%, except beside narrow peaks and in dips. Those at the Fermi level are averaged over about 0.1 eV, so beside a steep edge they take in its tail.", "The rest of the states lies in shells that aren't named, such as most elements' outer s, or in no orbital, as between the atoms. Most metals' empty p shells aren't projected on, so their neighbours' counts and shares take in part of that weight.", "The d shells of La, Ac and Th are wide enough to take in part of the neighbours' states, so their weight in the filled states and at the Fermi level can be too high.", "The f shell of La is empty in the free atom, so its count is mixed in from other states, and its weight in the filled states and at the Fermi level depends much on the projection.", "The f shell of Ac is empty in the free atom, so its count is mixed in from other states, and its weight in the filled states and at the Fermi level depends much on the projection.", "The f shell of Th is empty in the free atom, so its count is mixed in from other states, and its weight in the filled states and at the Fermi level depends much on the projection.", "These states are calculated without spin–orbit coupling, which would split Th 5f and Th 6d."], "structure": {"cell": {"a": 7.491, "b": 4.327, "c": 7.536, "beta": 109.3}, "sites": [["La", "1a", 0, 0, 0], ["Ac", "1e", 0.5, 0.5, 0], ["Th", "1f", 0, 0.5, 0.5], ["Th", "1g", 0.5, 0, 0.5], ["As", "2m", 0.2412, 0, 0.7342], ["As", "2n", 0.2505, 0.5, 0.2627]], "relaxed_in": "r²SCAN+rVV10", "starting_structure": "a calculated one from the Alexandria database"}, "values": {"filled_shells": {"La 5d": {"electrons_per_atom": 2.0, "centre_eV": null, "lower_mark_eV": null, "upper_mark_eV": -0.4}, "La 4f": {"electrons_per_atom": 0.2, "centre_eV": -2.03, "lower_mark_eV": -5.1, "upper_mark_eV": -0.2}, "Ac 6d": {"electrons_per_atom": 2.1, "centre_eV": null, "lower_mark_eV": null, "upper_mark_eV": -0.6}, "Ac 5f": {"electrons_per_atom": 0.4, "centre_eV": -3.64, "lower_mark_eV": -10.6, "upper_mark_eV": -0.9}, "Th 6d": {"electrons_per_atom": 2.6, "centre_eV": null, "lower_mark_eV": null, "upper_mark_eV": -0.9}, "Th 5f": {"electrons_per_atom": 0.5, "centre_eV": -2.07, "lower_mark_eV": -5.2, "upper_mark_eV": -0.3}, "As 4s": {"electrons_per_atom": 1.4, "centre_eV": -10.7, "lower_mark_eV": -11.2, "upper_mark_eV": -10.1}, "As 4p": {"electrons_per_atom": 3.7, "centre_eV": -2.82, "lower_mark_eV": -4.1, "upper_mark_eV": -2.0}}, "states_at_the_fermi_level_per_eV_per_atom": 0.4, "mean_states_per_eV_per_atom_in_ranges_from_the_fermi_level": {"−1.5 to 0 eV": 0.17, "−0.3 to 0 eV": 0.37, "0 to 0.3 eV": 0.42, "0 to 1.5 eV": 0.79}, "shares_at_the_fermi_level_percent": {"Th 6d": 32, "La 5d": 17, "Ac 6d": 16, "Th 5f": 16, "As 4p": 10, "La 4f": 3, "Ac 5f": 3, "the rest": 3}, "states_at_the_fermi_level_per_eV_per_atom_of_its_element": {"La 5d": 0.56, "La 4f": 0.091, "Ac 6d": 0.51, "Ac 5f": 0.086, "Th 6d": 0.52, "Th 5f": 0.25, "As 4s": 0.002, "As 4p": 0.077}}, "ground_state": {"method": "r²SCAN+rVV10", "program": "our DFT code", "energy_above_hull_meV_per_atom": 2, "magnetic_order": "none"}, "notes_on_the_results": {"notes": ["Part of La 5d lies far down, among the s bands, which pull its lower mark down to −8.4 eV, and can pull its centre too, which comes out at −2.80 eV, so neither is given as a value.", "Part of Ac 6d lies far down, among the s bands, which pull its lower mark down to −10.0 eV, and can pull its centre too, which comes out at −3.26 eV, so neither is given as a value.", "Part of Th 6d lies far down, among the s bands, which pull its lower mark down to −9.1 eV, and can pull its centre too, which comes out at −3.25 eV, so neither is given as a value.", "Within 1.5 eV of the Fermi level the density of states, per eV and atom and averaged over about 0.1 eV, is highest (1.88) at the upper end of that range. Within 1.5 eV of the Fermi level it is lowest (0.004) at −1.35 eV."]}, "run_times": {"this_property": ["Our DFT code, r²SCAN+rVV10 single point with density of states (8 atoms, 200 k-points, 1,350-point k-mesh for the density of states): 59 s on 16 vCPUs (Intel Xeon)."]}}